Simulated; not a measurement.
{"formula": "EuCo2(AsO4)2", "space_group": "R-3", "property": "Bader charges", "method": {"name": "r²SCAN+U (U = 2.3 eV on Co), with Bader's analysis of the density", "program": "our DFT code", "known_error": "In our tests on over 100 crystals, our DFT code's and VASP's mean charges of an element differed by 0.01 e in the median, and by about 0.3 e at most, in perchlorates, where our DFT code's match a calculation with all the electrons."}, "notes": ["A Bader charge is not an oxidation state: in a salt it's usually smaller, and in an alloy it also counts how the atoms share the space.", "Our own script averages the atoms' charges, and gives any maximum of the density on a bond between two like atoms of a non-metal or metalloid to those atoms.", "Electrons between the atoms, as in an electride, count as an atom's unless the density has a maximum there.", "The remaining notes are on the crystal's structure and ground state.", "r²SCAN can make the volume of a compound of divalent Eu 5% too small.", "Going by its formulas, the lowest mixture of competing phases holds more trivalent Eu than the crystal does. r²SCAN binds that ion too weakly, and so puts the crystal too low against that mixture, by up to about 50 meV per atom.", "r²SCAN+U can choose the wrong magnetic order, or give one to a crystal that really has none."], "caution": "The crystal's structure or ground state is in some doubt; see the notes after the results.", "values": {"mean_charges_e": {"Eu": 1.71, "Co": 1.44, "As": 2.76, "O": -1.26}, "mean_basin_volumes_Å3": {"Eu": 19.3, "Co": 8.8, "As": 7.7, "O": 13.2}}, "structure": {"cell": {"a": 4.996, "c": 21.935}, "sites": [["Eu", "3a", 0, 0, 0], ["Co", "6c", 0, 0, 0.1725], ["As", "6c", 0, 0, 0.4195], ["O", "6c", 0, 0, 0.344], ["O", "18f", 0.0012, 0.3524, 0.7775]], "relaxed_in": "r²SCAN+U (U = 2.3 eV on Co)", "starting_structure": "a calculated one from the Open Quantum Materials Database"}, "ground_state": {"method": "r²SCAN+U", "program": "our DFT code", "energy_above_hull_meV_per_atom": 62, "magnetic_order": "ferrimagnetic", "kind_of_order_is_decided_in_this_method": false}, "notes_on_the_results": {"notes": ["The remaining notes are on the crystal's structure and ground state.", "Another structure of this formula, one built by analogy in space group P-1, lies 25 meV per atom below the crystal.", "The magnetic order is undecided, since the lowest states are too close to rank with confidence.", "The Co ions lie on a symmetry axis and, by a rough count from the net moment, may have their d level partly filled. Uniform strains that split it led to no clearly lower state, but no run started from a Jahn–Teller distortion that alternates from ion to ion. So r²SCAN+U could have missed a gap that needs such a distortion, or an order of the orbitals or charges.", "r²SCAN puts europium's filled 4f states too high, which often closes a gap, and then makes its magnetic order unreliable. In that functional the crystal's electrons nearly fill whole bands, so the real one may well be a semiconductor."]}, "run_times": {"this_property": ["Our DFT code, r²SCAN+U single point with Bader charges (13 atoms, 784 k-points, spin-polarised): 90 s on 16 vCPUs (Intel Xeon)."]}}